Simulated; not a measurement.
{"formula": "C10H22MnN4O16P4", "space_group": "P-1", "property": "relaxed structure and formation energy", "method": {"name": "r²SCAN+U+rVV10 (U = 1.7 eV on Mn)", "program": "dft", "known_error": "On molecular and organic crystals with hydrogen in our tests, none with a Hubbard U, it put 14 formation energies 0.1 eV per atom below their measured enthalpies, and made volumes 5% too small, on average. Its competing phases and elements may have used any of our builds. Put on one zero, their energies agreed within 0.13 meV per atom in nine of ten, but about one magnetic run in fifty ended in another state."}, "notes": ["The hull is built from a list of measured and predicted phases of these elements, in the same method. Most of those were relaxed by a learned potential and then loosely by DFT, which in a few left the potential's cell as it was.", "The energies of the metals with a U, and of O₂, F₂ and Cl₂, each have a shift that is fitted to measured formation enthalpies.", "The formation energy leaves out zero-point energy, which matters with so much hydrogen, and in our tests those of compounds rich in N–H bonds lay 0.06 to 0.19 eV per atom below their measured enthalpies.", "An organic compound can lie far above the hull and still keep, since its bonds change only over high barriers.", "The groups are judged by their atoms' distances, and leave out bonds to metals.", "A label such as N1 counts that element's sites, in the structure's order.", "Our list of phases has no other structure of this formula, so none was compared.", "In our tests on oxides of divalent Mn or Ni, the gap in r²SCAN with a U was mostly too narrow, by up to 1.8 eV.", "r²SCAN+U+rVV10 can choose the wrong magnetic order, or give one to a crystal that really has none."], "caution": "Some of these results are doubtful; see the notes after them.", "values": {"formation_energy_eV_per_atom": -0.935, "energy_above_hull_meV_per_atom": 195, "band_gap_eV": 3.57, "gap_is_direct": false, "least_direct_gap_eV": 3.59, "density_g_per_cm3": 2.02, "volume_Å3_per_atom": 9.15, "magnetic_order": "ferromagnetic", "kind_of_order_is_decided_in_this_method": false, "net_moment_μB_per_formula_unit": 5.0, "covalent_groups_of_non_metals_per_formula_unit": {"C5H9N2O7P2": 2, "H2O": 2}, "dimensions_of_bonding": 0, "is_polar": false, "nearest_neighbours_Å": {"H–O": 0.97, "N–H": 1.04, "H–C": 1.07, "N–C": 1.33, "C–O": 1.43, "P–O": 1.5, "Mn–O": 2.12}, "neighbours": {"N1": "1 H at 1.04 Å and 2 C at 1.33 and 1.37 Å (C–N–C 109°)", "N2": "3 C (1 at 1.33, 1 at 1.38 and 1 at 1.45 Å)", "H1, H3, H6, H10 and H11": "1 C at 1.07 to 1.09 Å", "H2": "1 O at 0.97 Å, facing 1 O at 2.01 Å (O–H···O 145°)", "H4": "1 N at 1.04 Å, facing 1 O at 1.66 Å (N–H···O 173°)", "H5, H7 and H8": "1 O at 0.98 to 1.02 Å, facing 1 O at 1.51 to 1.67 Å (O–H···O 162 to 177°)", "H9": "1 O at 0.98 Å, facing 1 O at 1.84 Å (O–H···O 167°)", "Mn": "6 O (2 at 2.12, 2 at 2.17 and 2 at 2.21 Å) [MnO₆ octahedron, angles 82 to 98°]", "C1 and C2": "1 H at 1.07 Å, 1 C at 1.36 Å and 1 N at 1.37 to 1.38 Å (C–C–N 107°)", "C3": "1 H at 1.08 Å and 2 N at 1.33 Å (N–C–N 108°)", "C4": "2 H at 1.09 Å (109° apart), 1 N at 1.45 Å and 1 C at 1.54 Å (N–C–C 115°)", "C5": "1 O at 1.43 Å, 1 C at 1.54 Å (O–C–C 108°) and 2 P at 1.86 Å", "P1 and P2": "3 O at 1.50 to 1.58 Å and 1 C at 1.86 Å", "O1": "2 H at 0.97 and 0.98 Å (108° apart) and 1 Mn at 2.21 Å", "O2 and O3": "1 P at 1.50 to 1.51 Å and 1 Mn at 2.12 to 2.17 Å (P–O–Mn 132 to 133°)", "O4 and O5": "1 H at 1.00 to 1.02 Å and 1 P at 1.58 Å", "O6": "1 H at 0.98 Å and 1 C at 1.43 Å", "O7": "1 H at 1.51 Å (bonded to another atom) and 1 P at 1.52 Å", "O8": "1 P at 1.51 Å"}, "lowest_mixture_of_other_formulas": [{"formula": "NH4H2PO4", "space_group": "Fdd2", "share_of_atoms": 0.453, "formation_energy_eV_per_atom": -1.314, "structure_is_from": "the Materials Project"}, {"formula": "(NH4)2HPO4", "space_group": "P2_1/c", "share_of_atoms": 0.259, "formation_energy_eV_per_atom": -1.111, "structure_is_from": "the Materials Project"}, {"formula": "C", "share_of_atoms": 0.175}, {"formula": "Mn2P2O7", "space_group": "C2/m", "share_of_atoms": 0.059, "formation_energy_eV_per_atom": -2.441}, {"formula": "Mn5(HPO4)2(PO4)2·4H2O", "space_group": "C2/c", "share_of_atoms": 0.053, "formation_energy_eV_per_atom": -1.928, "structure_is_from": "the Materials Project"}], "energy_above_that_mixture_meV_per_atom": 195}, "measured": ["Measured at 153 K: a = 7.441 Å, b = 8.566 Å, c = 9.680 Å, α = 105.37°, β = 110.86° and γ = 97.46° (Zhang et al., Acta Crystallographica E, 2009; COD 2224537). The relaxed volume is 3.2% smaller. In the measured cell, the relaxed fractional coordinates put every atom but H within 0.22 Å of its measured place, and every H within 0.31 Å. A measured place of H is often rough, above all where it was found with X-rays, which hardly see H and put it too near the atom that it is bonded to.", "Measured: volume 9.59 Å³/atom (291 K, diffraction)."], "structure": {"cell": {"a": 7.197, "b": 8.69, "c": 9.412, "alpha": 105.26, "beta": 108.71, "gamma": 98.05}, "sites": [["N", "2i", 0.1625, 0.9215, 0.4184], ["N", "2i", 0.2504, 0.8429, 0.624], ["H", "2i", 0.0128, 0.624, 0.5365], ["H", "2i", 0.0143, 0.6836, 0.9992], ["H", "2i", 0.095, 0.2807, 0.7324], ["H", "2i", 0.1631, 0.9936, 0.3457], ["H", "2i", 0.2465, 0.7554, 0.0408], ["H", "2i", 0.26, 0.8094, 0.834], ["H", "2i", 0.323, 0.5373, 0.3873], ["H", "2i", 0.3468, 0.5288, 0.0316], ["H", "2i", 0.3911, 0.4561, 0.6469], ["H", "2i", 0.4191, 0.0702, 0.6275], ["H", "2i", 0.4711, 0.9524, 0.8481], ["Mn", "1a", 0, 0, 0], ["C", "2i", 0.0262, 0.7761, 0.3816], ["C", "2i", 0.0804, 0.7271, 0.5117], ["C", "2i", 0.2969, 0.9606, 0.5653], ["C", "2i", 0.3668, 0.8327, 0.7776], ["C", "2i", 0.482, 0.6966, 0.7711], ["P", "2i", 0.3452, 0.2859, 0.3369], ["P", "2i", 0.3803, 0.2763, 0.016], ["O", "2i", 0.1174, 0.7845, 0.0338], ["O", "2i", 0.1895, 0.1235, 0.2482], ["O", "2i", 0.2302, 0.1119, 0.9382], ["O", "2i", 0.2302, 0.4264, 0.3219], ["O", "2i", 0.2622, 0.4157, 0.0137], ["O", "2i", 0.3366, 0.5417, 0.6991], ["O", "2i", 0.4626, 0.6991, 0.0567], ["O", "2i", 0.4693, 0.3117, 0.5084]], "relaxed_in": "r²SCAN+U+rVV10 (U = 1.7 eV on Mn)", "before_relaxation": {"source": "a measured one from the Crystallography Open Database", "space_group": "P-1", "cell": {"a": 7.441, "b": 8.566, "c": 9.68, "alpha": 105.37, "beta": 110.86, "gamma": 97.46}, "sites": [["N", "2i", 0.1564, 0.9168, 0.4144], ["N", "2i", 0.2517, 0.8457, 0.6191], ["H", "2i", 0.015, 0.6368, 0.5257], ["H", "2i", 0.021, 0.686, 0.972], ["H", "2i", 0.0898, 0.2812, 0.7125], ["H", "2i", 0.1515, 0.9721, 0.3489], ["H", "2i", 0.232, 0.774, 0.018], ["H", "2i", 0.2867, 0.8232, 0.8281], ["H", "2i", 0.316, 0.515, 0.369], ["H", "2i", 0.355, 0.511, 0.031], ["H", "2i", 0.384, 0.466, 0.653], ["H", "2i", 0.4043, 0.0541, 0.6067], ["H", "2i", 0.4711, 0.9489, 0.8354], ["Mn", "1a", 0, 0, 0], ["C", "2i", 0.0235, 0.7758, 0.383], ["C", "2i", 0.0808, 0.7305, 0.512], ["C", "2i", 0.2941, 0.9593, 0.5567], ["C", "2i", 0.3735, 0.8396, 0.7731], ["C", "2i", 0.4853, 0.7023, 0.7687], ["P", "2i", 0.3495, 0.2798, 0.334], ["P", "2i", 0.3785, 0.2755, 0.0225], ["O", "2i", 0.114, 0.7753, 0.0097], ["O", "2i", 0.1983, 0.1153, 0.2449], ["O", "2i", 0.2208, 0.1161, 0.9439], ["O", "2i", 0.2356, 0.4203, 0.3166], ["O", "2i", 0.2772, 0.4247, 0.0239], ["O", "2i", 0.3396, 0.5448, 0.6926], ["O", "2i", 0.4708, 0.7086, 0.0465], ["O", "2i", 0.4729, 0.3069, 0.503]]}}, "notes_on_the_results": {"notes": ["DFT reaches this structure both by itself and after a learned potential has taken the relaxation's first steps. No distortion of lower symmetry was looked for, except any that an order of spins or orbitals brings, so the crystal may be unstable against one.", "Through its 6 O, Mn shares corners with 4 P. Through its 3 O, each P shares a corner with 1 Mn. That count leaves out N and C.", "The strongest bonds, judged by their lengths, form separate MnC₁₀P₄O₁₆N₄H₂₂ groups, and the shortest contact between those is H–O at 1.51 Å. Between atoms other than H it is O–O at 2.53 Å.", "The formation energy is relative to N₂ molecules, H₂ molecules, Mn's fitted energy, graphite, black P (measured enthalpies usually start from red P or else from white P, which lies higher) and O₂'s fitted energy.", "The magnetic order is undecided, since the lowest states are too close to rank with confidence. The spins lie 7.2 Å or more apart and hardly couple, so they would be paramagnetic at all but the lowest temperatures.", "Occupations of the d shells' natural orbitals, out of 1 for each spin, with U = 1.7 eV on Mn: Mn, majority 1.00 × 3, 0.99 × 2 and minority 0.09, 0.07, 0.02 × 3.", "The band gap is indirect, from the zone-boundary point k = (0, 0, 0.5) to a point near k = (0.23, 0.33, 0.07). Both edges of the gap belong to the majority spin. The least direct gap within one spin lies at Γ. Here k is in the reciprocal axes of the conventional cell."]}, "run_times": {"relaxation_and_ground_state": ["The learned potential PET-OMat, first guess at the structure, which DFT may not use (57 atoms): 27 s on 4 vCPUs (Intel Xeon).", "r²SCAN+U+rVV10 single point, 14 runs (spin-polarised): from 10 s (57 atoms, 24 k-points, light settings) to 25 s (114 atoms, 12 k-points, light settings) on 16 vCPUs, summing to 3.7 min.", "r²SCAN+U+rVV10 relaxation, 5 runs (spin-polarised): from 35 s (57 atoms, 84 k-points, 2 steps) to 68 s (114 atoms, 48 k-points, 2 steps) on 16 vCPUs (AMD EPYC), summing to 4.4 min.", "r²SCAN+U+rVV10 single point with band energies, 2 runs (57 atoms, 96 k-points, spin-polarised): 48 s (bands at 29 k-points) and 67 s (bands at 85 k-points) on 16 vCPUs (AMD EPYC).", "Together these used 2.7 vCPU-hours."]}}